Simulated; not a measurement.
{"series": "A molecule breaks one of a surface atom's bonds (the etchant: H₂O; the surface: amorphous Si₂N₂O with 1.7 NH₂, 3.4 OH and 3.4 NH per nm²; the site: 1; the bond: to *NH (a back bond); the atom's end groups: (OH); the atom's bonds to the solid: 3)", "what_changes": "the proton's relay", "about": "These values are gathered from the members' own records, and the series may have further members that aren't given here. A pair of members is compared in the methods that have both. The methods disagree on it if two put it in opposite orders, each by more than any stated margin, and it's otherwise too close to tell if one is within that margin. Signs are counted likewise. A percentage is null where the mean size is within the margin. Agreement between methods doesn't show that they're right.", "quantities": [{"quantity": "the barrier from the lowest earlier minimum on the surface to the saddle, in eV"}, {"quantity": "the largest rise on the whole way from the reactants to the products, any desorption included, in eV"}, {"quantity": "the saddle's energy from the gas, in eV"}, {"quantity": "the adsorption energy, in eV"}, {"quantity": "the reaction energy, in eV", "methods_and_checks": ["Plane-wave PAW DFT on slabs in VASP 6.6.1, with no zero-point terms. A learned potential proposed the structures, r²SCAN+rVV10 converged them, and any other method is a single point on those. Where 17 saddles from the same search were set against experiments, mostly for small molecules on silicon and metals, r²SCAN+rVV10's energy from the gas was off by 0.38 eV on average (70% of their mean size), and too low in 16. Against seven measured activation energies of eliminations from silanes, halodisilanes and germanes in the gas, r²SCAN+rVV10 with zero-point terms was off by 0.18 eV on average (8%), and missed our mark on the changes between like reactions (0.28 eV off, or about 100% of their mean size). On those molecules ωB97M-V (7%) and CCSD(T) (5%) met our marks. The highest step of one atom's removal didn't predict the measured activation energies of eight whole etches of Si and SiO₂, and missed our mark. Three of those, all by halogens or their atoms, had a stage for which no path to a stable product was found, and the other five were off by 0.8 eV on average (about 80%). These checks, and any counts of repeated searches, are from calculations in our DFT code, another code. The quickest 26 of 28 steps that were searched afresh in both codes had the same sort of outcome, though in one a search found only a part of the path. Their r²SCAN+rVV10 barriers and other energies differed by a mean 0.018 eV (under 2%), and by at most 0.05 eV but for two reaction energies (0.13 and 0.28 eV), whose searches probably found different products. The other 2 weren't compared. RPBE has no dispersion term, so can put a state that dispersion binds, as it does a large adsorbed molecule, far too high. The methods' agreement is therefore also counted without it. A relay comes back unchanged, so it can't change this energy. Any differences here only show which forms of the surface and the product each case's search found."], "members": [{"member": "H₂O", "note": "Its own record lists a doubt. It's to the lowest product found. The path's own is -0.96 eV in r²SCAN+rVV10.", "r²SCAN+rVV10": -1.04, "HSE06-D3(BJ)": -0.89, "rev-vdW-DF2": -0.85, "RPBE": -0.27}, {"member": "a group of the surface", "note": "Its own record lists a doubt. It's to the lowest product found. The path's own is -0.88 eV in r²SCAN+rVV10.", "r²SCAN+rVV10": -1.04, "HSE06-D3(BJ)": -0.89, "rev-vdW-DF2": -0.85, "RPBE": -0.27}, {"member": "none", "note": "Its own record lists a doubt. It's to the lowest product found. The path's own is -0.96 eV in r²SCAN+rVV10.", "r²SCAN+rVV10": -1.04, "HSE06-D3(BJ)": -0.89, "rev-vdW-DF2": -0.85, "RPBE": -0.27}], "agreement": {"margin": 0.03, "all methods but RPBE": {"on_each_member's_sign": {"agree": 3, "disagree": 0}, "on_each_pair's_order": {"agree": 0, "disagree": 0, "too_close_to_tell": 3}}, "all methods": {"on_each_member's_sign": {"agree": 3, "disagree": 0}, "on_each_pair's_order": {"agree": 0, "disagree": 0, "too_close_to_tell": 3}}, "HSE06-D3(BJ) against r²SCAN+rVV10": {"on_each_member's_sign": {"agree": 3, "disagree": 0}, "on_each_pair's_order": {"agree": 0, "disagree": 0, "too_close_to_tell": 3}, "mean_difference": 0.15, "mean_absolute_difference_as_percent_of_the_mean_size": 14.4, "mean_absolute_difference_in_changes_between_members_as_percent_of_their_mean_size": null}, "rev-vdW-DF2 against r²SCAN+rVV10": {"on_each_member's_sign": {"agree": 3, "disagree": 0}, "on_each_pair's_order": {"agree": 0, "disagree": 0, "too_close_to_tell": 3}, "mean_difference": 0.19, "mean_absolute_difference_as_percent_of_the_mean_size": 18.3, "mean_absolute_difference_in_changes_between_members_as_percent_of_their_mean_size": null}, "RPBE against r²SCAN+rVV10": {"on_each_member's_sign": {"agree": 3, "disagree": 0}, "on_each_pair's_order": {"agree": 0, "disagree": 0, "too_close_to_tell": 3}, "mean_difference": 0.77, "mean_absolute_difference_as_percent_of_the_mean_size": 74.0, "mean_absolute_difference_in_changes_between_members_as_percent_of_their_mean_size": null}}}]}